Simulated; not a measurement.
{"formula": "NH4Al(BH4)4", "space_group": "Fddd", "property": "refractive index and optical absorption", "method": {"name": "r²SCAN+rVV10 by independent particles, moved to HSE06's gap, without excitons, local fields, phonons or spin–orbit coupling", "program": "dft", "known_error": "In our tests on three crystals of molecules or rare-gas atoms the refractive index was 6 to 9% too high, partly because their relaxed cells are denser than the measured ones."}, "notes": ["The onsets rest on HSE06's gap, which is too narrow in such crystals, and leave out excitons, which lower a real edge and so take back much of that error, or reverse it. In our two tests, that gap lay 0.3 and 0.4 eV above the measured edge of absorption.", "The remaining notes are on the crystal's structure and ground state.", "In a crystal of molecules, the gap in r²SCAN+rVV10 was typically 35 to 45% narrower than by G₀W₀ in our tests."], "structure": {"origin_choice": 2, "cell": {"a": 9.834, "b": 11.232, "c": 15.732}, "sites": [["N", "8a", 0.125, 0.125, 0.125], ["H", "32h", 0.0207, 0.0464, 0.7927], ["H", "32h", 0.0132, 0.3405, 0.7987], ["H", "32h", 0.0549, -0.0095, 0.676], ["H", "32h", 0.0655, 0.0716, 0.1628], ["H", "32h", 0.1352, 0.2708, 0.9561], ["Al", "8b", 0.125, 0.125, 0.625], ["B", "32h", 0.0211, 0.3031, 0.9708]], "relaxed_in": "r²SCAN+rVV10", "starting_structure": "a measured one from the Crystallography Open Database"}, "values": {"refractive_index_at_long_wavelengths": 1.57, "electronic_permittivity": 2.46, "refractive_index_at_589_nm": 1.58, "refractive_index_at_589_nm_by_polarisation": {"along a": 1.59, "along b": 1.56, "along c": 1.6}, "birefringence_at_long_wavelengths": 0.034, "birefringence_at_589_nm": 0.037, "abbe_number": 52, "onset_of_direct_absorption_at_1_per_μm_eV": 8.3, "onset_above_band_gap_eV": 0.29, "onset_of_direct_absorption_at_10_per_μm_eV": 8.5, "direct_absorption_at_589_nm_per_μm": 0, "efficiency_of_an_ideal_solar_cell_0.5_μm_thick_by_direct_absorption_percent": 0.0}, "ground_state": {"method": "r²SCAN+rVV10", "program": "dft", "energy_above_hull_meV_per_atom": 6, "magnetic_order": "none"}, "notes_on_the_results": {"notes": ["Every transition is moved up by 0.95 eV, which makes the least direct gap 8.13 eV, as in HSE06. The band gap in HSE06 is 8.00 eV, and without phonons nothing is absorbed between the two.", "The transition across r²SCAN+rVV10's least direct gap, at Γ, is weak: its Kane energy 2|p|²/m is 0.44 eV, as a mean over polarisations (1.3 along a, 0.00 along b and 0.00 along c). The first transition at that point whose mean Kane energy is 1 eV or more lies 0.53 eV higher.", "Some polarisation reaches 1 per μm at 8.20 eV, and at 8.39 eV all of them do, a spread of 0.19 eV. By axis, it is first reached at 8.20 eV along a, 8.26 eV along b and 8.39 eV along c.", "Up to 15 eV, the mean ε₂, smoothed by 0.1 eV, has a peak of 6.2 at 10.1 eV.", "The remaining notes are on the crystal's structure and ground state.", "Its volume ends 7% smaller and its cell's b ends 11% shorter than in the measured structure from which it began. The calculation leaves out thermal and zero-point expansion."]}, "run_times": {"this_property": ["HSE06 single point with band energies (52 atoms, 16 k-points, bands at 3 k-points): 20 s on 16 vCPUs (AMD EPYC).", "r²SCAN+rVV10 single point with independent-particle optics (52 atoms, 45 k-points, 167 bands, k·p interpolation between the k-points): 30 s on 16 vCPUs (AMD EPYC).", "r²SCAN+rVV10 single point with independent-particle optics (52 atoms, 45 k-points, 1 k-point for the optics, 91 empty bands): 15 s on 16 vCPUs (AMD EPYC).", "Together these used 17 vCPU-minutes."]}}